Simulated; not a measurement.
{"material": "amorphous SiO₂/largely crystalline HfO₂ with an oxide layer of 50% Dy and 50% Zr, at 10.9×10¹⁴ cations/cm²", "family": "thinner and thicker dipole layers between amorphous silica and largely crystalline hafnia", "design": {"dopant": "Dy", "codopant": "Zr", "share": 50, "cations": 12}, "added_cations_1e14_per_cm2": {"Dy": 5.44, "Zr": 5.44}, "method": "Learned potentials made this structure. NEP89 quenched the two films, and PET-MAD relaxed them, and then, with every mass set to 25 u, melted the middle of the stack at 5000 K, held it at 3200 K for 4.5 ps, cooled it to 1400 K in 9 ps and then to 100 K, and relaxed it. r²SCAN in our DFT code at 500 eV (PAW, Γ point, dipole correction) then relaxed it for up to 12 steps, towards 0.12 eV/Å. Atoms tagged 0 stayed where the potentials put them, and those tagged 2 moved as one body. The undoped stacks' and crystalline oxides' values were calculated beforehand in our DFT code, with the same PAW files. A threshold shift is the vacuum step of a blank, which is the same stack with a layer of HfO₂, less this stack's. The learned potential is poor for open 4f shells, so it melted Y in place of Dy, and only the DFT relaxation tells the two apart. There Dy is trivalent, with its 4f electrons held in the core, so their levels are left out of the gap. The blank's layer has as many cations as this one. What HSE06 adds to the blank is taken from a blank with eight. No cell was tested for whether bonds still join the silica to the hafnia.", "check_against_measurements": "At this dose the method failed its check. With La, Al and Y, mean shifts from the blank were 0.37 V off, where predicting no shift gives 0.29, though the three came out in the measured order. From the stack with no layer, which wasn't the check's zero, they were 0.20 V off. The measured values were interpolated or scaled from other doses, and the other elements and quantities are unchecked at this one. Measured with Dy alone, in other stacks: about −0.25 V from a 1 nm cap, of which an unknown share reached the interface (Van Elshocht et al., Journal of Vacuum Science and Technology B 27, 209, 2009). No measured shift was compared for Zr.", "limits": "There is no silicon channel, gate metal or fixed charge, and the layer was put at the interface by hand. The potentials have no explicit long-range electrostatics. PET-MAD's energies favour large dipoles more than r²SCAN's do, so it probably exaggerates differences between layers. The slab's free faces can set its gap. The melt's height is fixed by an assumed volume for each oxide, which the added thickness mostly repeats.", "note": "This is one small glass. Its step scatters from glass to glass by 0.6 to 1.2 V, depending on the layer, so only the mean of many is a prediction. A state's shares are as our DFT code divides it among the atoms, and another division would give other shares.", "caution": "Some of these results are doubtful; see the notes after them.", "zero_of_the_shifts": "The blank only adds HfO₂ to HfO₂, which should shift nothing, yet its vacuum step lies 0.41 ± 0.05 V from that of the stack with no layer, for an unknown cause. So the zero of these shifts is unsure by about that much, and those from the blank were mostly more negative than the measured ones. This layer's mean shift is negative from the blank and positive from the stack with no layer, so the calculation doesn't show which way it moves a threshold.", "threshold_shift_of_all_cells_V": {"mean": -0.297, "standard_error": 0.068, "cells": 128, "mean_from_the_stack_with_no_layer": 0.113}, "r2SCAN": {"vacuum_step_hafnia_less_silica_eV": -1.682, "slab_gap_eV": 4.265, "highest_filled_state_shares": {"O": 0.94, "Si": 0.02, "Hf": 0.0, "Dy": 0.03, "Zr": 0.01}, "lowest_empty_state_shares": {"O": 0.41, "Si": 0.0, "Hf": 0.43, "Dy": 0.03, "Zr": 0.13}, "threshold_shift_V": -0.301, "largest_force_left_eV_per_angstrom": 0.48, "dopants": {"Dy": {"effective_coordination_number": 5.64, "oxygen_bond_angstrom": 2.272, "share_of_its_oxygens_on_Si": 0.42, "share_of_its_oxygens_on_Hf": 0.31}, "Zr": {"effective_coordination_number": 5.16, "oxygen_bond_angstrom": 2.101, "share_of_its_oxygens_on_Si": 0.2, "share_of_its_oxygens_on_Hf": 0.48}}, "Si_O_Si_bridges": 42, "oxygens_on_one_Si": 12, "O_O_bonds": 0}, "structure_from_the_learned_potentials": {"cell_angstrom": [10.5, 10.5, 30.0], "elements": "O Si O O O O O O O O O O O Si Si Si O O Si Si O O O O Si Si O Si Si O Si O Si O O O O Si O Si Si O O O Si O O O O O Si O O O O O O O Si O Si O Si O O Si Si Si Si O O O Hf O O Hf Hf O O O O O O O O O O O O Hf O O O Hf O Hf O O O O O O Hf O Hf O O Hf Hf Hf O O Hf O O O Hf Hf O O O O Hf O Hf Hf O Hf O Hf O Hf O O Hf Hf O O O Hf O O O Hf Dy Dy O Zr O O Zr Zr Dy O O Dy O O O Zr O O Zr O O O O O O Dy O Zr O O Dy O O", "tags": "011001110001000011001101111100011001001110000010100101100001111000110011111211222221112122211112112122211122112122221122112121221122211222111212111111111111111111111111111111111", "positions_angstrom": [[9.02, 7.674, 5.895], [8.114, 8.829, 12.164], [3.374, 7.524, 10.563], [6.569, 7.898, 8.504], [5.704, 0.952, 7.546], [3.93, 9.058, 12.595], [6.605, 9.346, 12.528], [1.491, 3.95, 11.067], [7.184, 9.766, 5.957], [5.627, 4.313, 5.329], [6.888, 3.154, 7.213], [8.549, 7.69, 13.208], [9.786, 10.264, 5.854], [10.114, 6.482, 6.233], [3.222, 9.884, 6.175], [6.782, 3.162, 5.585], [8.613, 1.927, 13.534], [2.555, 6.747, 13.032], [4.653, 4.762, 6.594], [9.652, 3.538, 5.869], [5.674, 5.924, 10.169], [1.798, 9.336, 9.53], [3.261, 10.345, 7.727], [5.867, 2.414, 9.597], [5.158, 10.084, 12.511], [2.026, 7.698, 9.658], [2.172, 1.531, 9.928], [9.004, 1.263, 12.111], [9.175, 4.836, 8.491], [6.327, 1.685, 5.094], [5.993, 0.391, 6.022], [7.086, 10.408, 9.489], [0.632, 3.824, 15.763], [0.166, 2.249, 5.728], [3.303, 5.57, 6.17], [7.537, 1.658, 11.369], [5.41, 5.811, 7.56], [2.508, 6.942, 6.587], [5.104, 4.152, 12.193], [5.864, 5.502, 11.714], [7.661, 8.935, 9.164], [2.224, 7.022, 8.179], [3.272, 8.268, 6.094], [9.987, 6.098, 7.825], [8.67, 9.215, 6.385], [1.891, 0.118, 5.553], [8.153, 8.319, 10.589], [4.352, 3.371, 7.431], [9.046, 6.807, 15.934], [10.084, 5.055, 5.422], [0.534, 0.724, 6.257], [9.818, 4.572, 9.932], [1.067, 7.062, 5.875], [10.332, 1.824, 11.368], [7.397, 5.409, 12.182], [8.748, 9.251, 8.007], [8.274, 3.358, 5.013], [9.363, 3.619, 7.452], [5.638, 2.512, 8.019], [2.195, 1.938, 12.605], [6.407, 1.065, 10.339], [7.282, 8.373, 17.654], [0.402, 5.205, 10.982], [4.597, 10.316, 5.454], [0.81, 0.624, 7.886], [6.348, 6.304, 8.76], [1.431, 2.3, 11.248], [3.631, 7.519, 12.167], [2.168, 0.381, 8.776], [7.698, 5.417, 8.755], [5.137, 0.458, 11.113], [0.955, 6.656, 10.411], [0.493, 7.829, 19.587], [5.678, 3.485, 19.448], [7.467, 9.062, 21.285], [2.199, 0.94, 24.554], [2.258, 0.004, 20.877], [2.194, 6.427, 19.246], [3.948, 7.339, 24.986], [3.948, 10.146, 24.926], [7.446, 10.148, 24.934], [7.449, 2.089, 24.985], [3.948, 4.897, 24.932], [7.51, 1.107, 21.064], [7.488, 3.781, 21.271], [7.46, 6.275, 20.94], [9.188, 4.943, 22.978], [4.113, 0.6, 17.545], [9.197, 7.665, 23.17], [9.197, 0.943, 24.556], [5.696, 10.191, 22.973], [6.923, 5.472, 17.089], [7.898, 3.153, 17.363], [5.782, 10.48, 20.838], [0.442, 9.075, 21.262], [2.198, 6.191, 24.559], [0.375, 6.328, 20.983], [2.216, 10.154, 15.556], [9.187, 10.192, 22.972], [9.334, 1.386, 19.244], [7.446, 4.899, 24.94], [5.697, 4.943, 22.977], [5.699, 0.942, 24.558], [5.576, 6.502, 19.208], [5.621, 4.998, 20.82], [3.916, 9.086, 21.37], [3.948, 2.087, 24.984], [0.449, 3.528, 23.458], [0.509, 2.544, 19.61], [2.263, 5.066, 20.877], [2.196, 4.939, 22.976], [3.625, 7.838, 17.594], [3.95, 8.777, 23.455], [2.199, 2.412, 23.167], [5.698, 7.664, 23.173], [2.195, 10.188, 22.971], [3.938, 7.73, 19.749], [9.185, 5.22, 20.893], [0.446, 10.147, 24.924], [0.449, 7.339, 24.984], [4.049, 1.063, 20.679], [0.517, 1.13, 21.108], [0.449, 8.776, 23.454], [2.257, 9.054, 19.471], [7.448, 3.532, 23.461], [9.248, 10.485, 20.831], [7.45, 7.341, 24.987], [3.949, 3.528, 23.458], [0.483, 3.778, 21.269], [7.555, 2.551, 19.511], [0.45, 2.088, 24.983], [9.197, 6.193, 24.562], [5.7, 2.415, 23.172], [9.188, 9.026, 19.35], [7.344, 7.821, 19.639], [5.699, 6.192, 24.562], [9.198, 2.416, 23.17], [0.447, 4.897, 24.929], [5.602, 9.0, 19.491], [3.953, 2.185, 18.881], [3.932, 3.841, 21.381], [2.198, 7.662, 23.169], [9.246, 3.974, 19.318], [7.448, 8.782, 23.458], [3.625, 5.024, 13.832], [6.234, 2.588, 13.36], [0.637, 8.523, 17.564], [5.898, 3.842, 16.221], [4.106, 3.455, 17.341], [4.952, 0.716, 13.623], [2.632, 9.636, 17.298], [9.189, 8.526, 16.969], [8.859, 1.908, 15.67], [8.486, 10.332, 16.359], [4.499, 5.59, 15.819], [5.571, 7.256, 16.725], [1.995, 1.187, 19.014], [4.494, 3.117, 14.673], [1.929, 4.63, 15.265], [8.867, 5.08, 17.31], [0.699, 2.231, 15.548], [9.625, 4.312, 15.297], [6.284, 0.08, 16.908], [7.076, 4.272, 14.602], [9.083, 10.147, 12.219], [5.034, 6.669, 12.547], [6.515, 1.728, 15.757], [2.341, 3.706, 19.315], [9.209, 6.589, 18.82], [2.745, 5.166, 17.349], [5.419, 9.237, 15.898], [8.682, 5.724, 13.674], [0.544, 4.246, 17.368], [3.937, 6.295, 21.147], [2.968, 1.42, 14.507], [6.265, 1.011, 18.878], [10.189, 5.345, 12.452]]}, "structure_after_r2SCAN": {"cell_angstrom": [10.5, 10.5, 30.0], "elements": "O Si O O O O O O O O O O O Si Si Si O O Si Si O O O O Si Si O Si Si O Si O Si O O O O Si O Si Si O O O Si O O O O O Si O O O O O O O Si O Si O Si O O Si Si Si Si O O O Hf O O Hf Hf O O O O O O O O O O O O Hf O O O Hf O Hf O O O O O O Hf O Hf O O Hf Hf Hf O O Hf O O O Hf Hf O O O O Hf O Hf Hf O Hf O Hf O Hf O O Hf Hf O O O Hf O O O Hf Dy Dy O Zr O O Zr Zr Dy O O Dy O O O Zr O O Zr O O O O O O Dy O Zr O O Dy O O", "tags": "011001110001000011001101111100011001001110000010100101100001111000110011111211222221112122211112112122211122112122221122112121221122211222111212111111111111111111111111111111111", "positions_angstrom": [[9.02, 7.674, 5.895], [8.266, 8.929, 12.13], [3.456, 7.636, 10.525], [6.569, 7.898, 8.504], [5.704, 0.952, 7.546], [4.14, 9.2, 12.529], [6.801, 9.471, 12.63], [1.657, 4.02, 10.882], [7.184, 9.766, 5.957], [5.627, 4.313, 5.329], [6.888, 3.154, 7.213], [8.766, 7.82, 13.175], [9.786, 10.264, 5.854], [10.114, 6.482, 6.233], [3.222, 9.884, 6.175], [6.782, 3.162, 5.585], [8.813, 1.979, 13.443], [2.773, 6.909, 13.038], [4.653, 4.762, 6.594], [9.652, 3.538, 5.869], [5.671, 5.932, 10.15], [1.799, 9.369, 9.536], [3.261, 10.345, 7.727], [5.936, 2.473, 9.582], [5.36, 10.229, 12.616], [2.081, 7.742, 9.643], [2.313, 1.568, 9.863], [9.216, 1.345, 12.012], [9.175, 4.836, 8.491], [6.327, 1.685, 5.094], [5.993, 0.391, 6.022], [7.037, 10.406, 9.497], [1.032, 4.1, 15.742], [0.166, 2.249, 5.728], [3.303, 5.57, 6.17], [7.825, 1.788, 11.193], [5.41, 5.811, 7.56], [2.508, 6.942, 6.587], [5.392, 4.274, 12.221], [6.073, 5.629, 11.672], [7.65, 8.951, 9.157], [2.224, 7.022, 8.179], [3.272, 8.268, 6.094], [9.987, 6.098, 7.825], [8.67, 9.215, 6.385], [1.891, 0.118, 5.553], [8.171, 8.362, 10.583], [4.352, 3.371, 7.431], [9.493, 7.168, 15.868], [10.084, 5.055, 5.422], [0.534, 0.724, 6.257], [9.871, 4.592, 9.914], [1.067, 7.062, 5.875], [10.57, 1.901, 11.338], [7.627, 5.641, 12.044], [8.748, 9.251, 8.007], [8.274, 3.358, 5.013], [9.363, 3.619, 7.452], [5.638, 2.512, 8.019], [2.476, 2.12, 12.496], [6.573, 1.18, 10.332], [7.717, 8.844, 17.421], [0.526, 5.219, 10.883], [4.597, 10.316, 5.454], [0.81, 0.624, 7.886], [6.348, 6.304, 8.76], [1.645, 2.396, 11.164], [3.8, 7.668, 12.11], [2.168, 0.381, 8.776], [7.698, 5.417, 8.755], [5.388, 0.746, 11.327], [1.028, 6.704, 10.398], [1.035, 8.37, 19.386], [6.21, 4.109, 19.266], [7.943, 9.601, 21.083], [2.726, 1.502, 24.368], [2.733, 0.554, 20.658], [2.66, 6.99, 19.179], [4.475, 7.901, 24.8], [4.475, 10.708, 24.741], [7.974, 10.71, 24.748], [7.977, 2.651, 24.799], [4.476, 5.458, 24.746], [7.999, 1.634, 20.844], [7.992, 4.336, 21.124], [7.963, 6.862, 20.797], [9.716, 5.505, 22.792], [4.51, 1.072, 17.44], [9.725, 8.226, 22.985], [9.725, 1.504, 24.371], [6.224, 10.753, 22.787], [7.368, 5.816, 16.901], [8.303, 3.547, 17.235], [6.263, 10.998, 20.662], [1.021, 9.645, 21.037], [2.726, 6.752, 24.373], [0.827, 6.911, 20.824], [2.592, 10.435, 15.386], [9.715, 10.753, 22.787], [9.832, 1.969, 19.061], [7.974, 5.46, 24.754], [6.225, 5.504, 22.792], [6.227, 1.503, 24.372], [6.136, 7.07, 19.037], [6.156, 5.562, 20.654], [4.464, 9.606, 21.163], [4.476, 2.649, 24.798], [0.977, 4.089, 23.273], [1.009, 3.151, 19.381], [2.772, 5.616, 20.721], [2.723, 5.5, 22.79], [4.077, 7.9, 17.433], [4.478, 9.338, 23.27], [2.727, 2.974, 22.981], [6.226, 8.226, 22.987], [2.723, 10.749, 22.785], [4.45, 8.234, 19.573], [9.681, 5.804, 20.732], [0.974, 10.708, 24.738], [0.977, 7.901, 24.798], [4.553, 1.601, 20.59], [0.994, 1.682, 20.926], [0.976, 9.338, 23.269], [2.843, 9.635, 19.162], [7.976, 4.094, 23.276], [9.772, 11.062, 20.622], [7.977, 7.902, 24.801], [4.477, 4.089, 23.272], [0.982, 4.349, 21.06], [8.026, 3.114, 19.352], [0.978, 2.649, 24.798], [9.724, 6.755, 24.376], [6.228, 2.976, 22.987], [9.696, 9.603, 19.137], [7.879, 8.36, 19.447], [6.227, 6.754, 24.376], [9.726, 2.977, 22.984], [0.975, 5.459, 24.744], [6.097, 9.608, 19.181], [4.452, 2.673, 18.771], [4.463, 4.393, 21.207], [2.726, 8.223, 22.983], [9.632, 4.568, 19.154], [7.975, 9.343, 23.273], [3.983, 5.247, 13.802], [6.463, 2.653, 13.33], [1.171, 8.826, 17.361], [6.332, 4.138, 16.122], [4.587, 3.912, 17.232], [5.194, 0.798, 13.796], [3.405, 9.874, 16.962], [9.729, 8.919, 16.809], [9.185, 2.252, 15.563], [8.936, 10.704, 16.232], [4.994, 5.905, 15.626], [6.051, 7.548, 16.616], [2.524, 1.843, 18.968], [4.836, 3.331, 14.65], [2.331, 4.922, 15.285], [9.302, 5.512, 17.176], [1.065, 2.53, 15.42], [10.048, 4.645, 15.266], [6.628, 0.396, 16.981], [7.51, 4.378, 14.442], [9.266, 10.225, 12.075], [5.228, 6.823, 12.461], [6.873, 1.989, 15.759], [2.884, 4.33, 19.147], [9.635, 7.165, 18.644], [3.216, 5.623, 17.252], [5.415, 9.617, 16.106], [8.924, 5.838, 13.557], [0.936, 4.415, 17.365], [4.474, 6.844, 20.973], [3.214, 1.75, 14.447], [6.605, 1.632, 18.732], [10.4, 5.328, 12.388]]}, "notes_on_the_results": {"known_limit": "Where our DFT code holds a lanthanide's 4f shell in the core, it uses pslibrary's PAW files with an added f projector. That projector was set by agreement with VASP, so a repeat in VASP isn't wholly independent. "}, "run_times": ["melt and quench of 2 cells with the learned potential PET-MAD, 64 runs (177 atoms): 2,281 to 5,021 s each on 4 vCPUs (AMD EPYC, Intel Xeon).", "r²SCAN relaxation in our DFT code, 128 runs (177 atoms): 111 to 1,542 s each on 16 vCPUs (AMD EPYC, Intel Xeon).", "HSE06 single point in our DFT code, 4 runs (177 atoms): 526 to 774 s each on 16 vCPUs (AMD EPYC)."]}